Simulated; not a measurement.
{"formula": "VPt9Ga2", "space_group": "P4/mmm", "property": "relaxed structure and formation energy", "method": {"name": "r²SCAN", "program": "our DFT code", "known_error": "On magnetic metals in our tests, it missed measured formation enthalpies by 0.08 eV per atom and volumes by 2% on average. Its competing phases and elements may have used any of our builds. Put on one zero, their energies agreed within 0.13 meV per atom in nine of ten, but about one magnetic run in fifty ended in another state."}, "notes": ["A learned potential took the relaxation's first steps, and DFT finished it. No distortion of lower symmetry was looked for, except any that an order of spins or orbitals brings, so the crystal may be unstable against one.", "The values with spin–orbit coupling rest on a further run, with no atom moved and the spins started along c. All the others leave it out. In our tests on six compounds, our DFT code and VASP differed by 0.01 eV per atom on average in the coupling's effect on the formation energy.", "The hull is built from a list of measured and predicted phases of these elements, in the same method. Most of those were relaxed by a learned potential and then loosely by DFT, which in a few left the potential's cell as it was.", "In our tests the cohesive energies of 22 transition metals missed by 0.4 eV per atom on average, and a compound carries its elements' errors in proportion.", "The states at the Fermi level are averaged over about 0.1 eV.", "A label such as Pt1 counts that element's sites, in the structure's order.", "The formation energy is relative to bcc V, fcc Pt and α-Ga.", "Our list of phases has no other structure of this formula, so none was compared.", "r²SCAN can give a metal moments that are too large, or that the real one lacks, and can choose the wrong order."], "caution": "Some of these results are doubtful; see the notes after them.", "values": {"formation_energy_eV_per_atom": -0.504, "energy_above_hull_meV_per_atom": 0, "cohesive_energy_eV_per_atom": 5.63, "band_gap_eV": 0.0, "states_at_fermi_level_per_eV_per_atom": 0.66, "unenhanced_sommerfeld_coefficient_mJ_per_K2_per_mol_of_atoms": 1.56, "density_g_per_cm3": 18.11, "volume_Å3_per_atom": 14.87, "magnetic_order": "ferromagnetic", "kind_of_order_is_decided_in_this_method": false, "net_moment_μB_per_formula_unit": 0.92, "formation_energy_with_spin_orbit_eV_per_atom": -0.48, "band_gap_with_spin_orbit_eV": 0.0, "states_at_fermi_level_with_spin_orbit_per_eV_per_atom": 0.61, "dimensions_of_bonding": 3, "is_polar": false, "nearest_neighbours_Å": {"Pt–Pt": 2.73, "V–Pt": 2.73, "Pt–Ga": 2.74}, "neighbours": {"V": "12 Pt (8 at 2.73 and 4 at 2.76 Å) [cuboctahedron]", "Pt1": "8 Pt at 2.73 Å and 4 V at 2.76 Å [cuboctahedron]", "Pt2": "4 Ga at 2.74 Å and 8 Pt (4 at 2.76 and 4 at 2.77 Å) [cuboctahedron]", "Pt3": "4 Ga at 2.76 Å and 8 Pt (4 at 2.77 and 4 at 2.78 Å) [cuboctahedron]", "Pt4": "2 V at 2.73 Å, 8 Pt (2 at 2.73, 4 at 2.76 and 2 at 2.78 Å) and 2 Ga at 2.82 Å [cuboctahedron]", "Ga": "12 Pt (4 at 2.74, 4 at 2.76 and 4 at 2.82 Å) [cuboctahedron]"}, "shortest_distances_of_other_pairs_Å": {"Ga–Ga": 3.84, "V–V": 3.9, "V–Ga": 3.94}, "lowest_mixture_of_other_formulas": [{"formula": "VPt6Ga", "space_group": "P4/mmm", "share_of_atoms": 0.667, "formation_energy_eV_per_atom": -0.516, "structure_is_by_analogy": true}, {"formula": "Pt3Ga", "space_group": "P4/mbm", "share_of_atoms": 0.333, "formation_energy_eV_per_atom": -0.48, "structure_is_from": "the Materials Project"}], "energy_above_that_mixture_meV_per_atom": 0}, "structure": {"cell": {"a": 3.903, "c": 11.713}, "sites": [["V", "1a", 0, 0, 0], ["Pt", "1c", 0.5, 0.5, 0], ["Pt", "2e", 0, 0.5, 0.5], ["Pt", "2h", 0.5, 0.5, 0.3317], ["Pt", "4i", 0, 0.5, 0.1629], ["Ga", "2g", 0, 0, 0.3362]], "relaxed_in": "r²SCAN", "before_relaxation": {"source": "a calculated one, made by putting other elements into a structure from the Materials Project or the Crystallography Open Database and relaxing it with the learned potential PET-OMat", "space_group": "P4/mmm", "cell": {"a": 3.937, "c": 11.767}, "sites": [["V", "1a", 0, 0, 0], ["Pt", "1c", 0.5, 0.5, 0], ["Pt", "2e", 0, 0.5, 0.5], ["Pt", "2h", 0.5, 0.5, 0.3307], ["Pt", "4i", 0, 0.5, 0.1606], ["Ga", "2g", 0, 0, 0.3374]]}}, "notes_on_the_results": {"notes": ["The relaxed crystal is itself among the listed phases, one from Alexandria.", "The magnetic order is undecided, since the lowest states are too close to rank with confidence."]}, "run_times": {"relaxation_and_ground_state": ["The learned potential PET-OMat, first guess at the structure, which DFT may not use (12 atoms): 7 s on 4 vCPUs (AMD EPYC).", "Our DFT code, r²SCAN single point, 4 runs (12 atoms): from 15 s (256 k-points, light settings) to 23 s (324 k-points, spin-polarised, light settings) on 4 vCPUs (AMD EPYC), summing to 77 s.", "Our DFT code, r²SCAN single point, 9 runs (spin-polarised): from 16 s (24 atoms, 128 k-points, light settings) to 44 s (48 atoms, 81 k-points, light settings) on 16 vCPUs (AMD EPYC), summing to 3.6 min.", "Our DFT code, r²SCAN relaxation (12 atoms, 196 k-points, spin-polarised, 4 steps): 12 s on 16 vCPUs (AMD EPYC).", "Our DFT code, r²SCAN single point with band energies (12 atoms, 648 k-points, bands at 126 k-points, spin-polarised): 21 s on 16 vCPUs (AMD EPYC).", "Our DFT code, r²SCAN single point with density of states (12 atoms, 128 k-points, 1,024-point k-mesh for the density of states, spin-polarised): 18 s on 16 vCPUs (AMD EPYC).", "Our DFT code, r²SCAN+SOC single point with density of states (12 atoms, 128 k-points, 1,024-point k-mesh for the density of states): 45 s on 16 vCPUs (AMD EPYC).", "Together these used 89 vCPU-minutes."]}}